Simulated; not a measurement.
{"property": "local vibrational modes of a defect", "host": "germanium", "formula": "Ge", "defect": "O on a site of Ge", "symbol": "O_Ge", "charge": "-1", "space_group_of_the_host": "Fd-3m", "series": ["Local modes of an atom on a site of Ge in germanium", "Local modes of O_Ge in germanium, by charge", "Local modes of O_Ge(-1) across hosts"], "method": "Every value is calculated by DFT, and not measured, in the plane-wave PAW program VASP 6.6.1, and is in the meta-GGA r²SCAN unless it's under another method's name. The cell has 64 sites, on the measured lattice (at 298 K, doi:10.1107/S0021889875010965), with a shifted 2×2×2 k-mesh, a cutoff of 500 eV and the PAW files Ge_d and O_GW_new. Its charge has a uniform background, and its forces no correction for that. Each run began with a rough one in PBEsol, from neutral atoms, whose mismatch in charge can set off a BRMIX warning there. The form and spin that it starts from were the lowest at this charge in HSE06, in a search of many sites, shapes and spins in our DFT code, in which this charge is stable for some Fermi levels. That leaves out states whose carrier spreads into the host's bands. Such a search misses a lower form in about 4% of cases. r²SCAN relaxed that start, and moved the light atom (O#1) by ±0.02 Å along three axes. The other force constants began as the perfect supercell's in r²SCAN, with guessed springs for new bonds. Those that a local mode needs were then calculated, by further moves along it, until at least 95% of it lay along calculated moves. That analysis is by our own code. To compare methods, r²SCAN, the screened hybrid HSE06 and the GGAs PBEsol and RPBE were each set to relax the defect in a cell of 64 sites with one k-point, and to move it there along the highest of those modes, up to three (only the highest of a degenerate set), allowing for a small change in their shape. All keep that one lattice. Each method's own would change its values. There is no dispersion term, spin–orbit coupling, temperature or zero-point expansion of the lattice.", "lab_check": "For modes of heavier atoms, r²SCAN passed a check against 45 measured lines in semiconductors, with none in an oxide. It found no mode for one. Its harmonic values of the rest were 2.0% off on average and 9% at worst, and its changes between defects in one host were 8% off, with the right sign in 269 of the 270 that were over 3%. HSE06 was about 2% off, and PBEsol and RPBE 3 to 4% too low. Over both H and heavier atoms, 45 isotope shifts were 4.6% off. Most of the measured lines were read in abstracts, reviews and tables, and no mode in a gap of the host's bands was among them.", "known_error": "No larger cell was tried in this host. In silicon, a cell of this size with this k-mesh mostly gave wavenumbers up to 3% lower than one of 216 sites, and another structure for H beside Pt or Ag. Harder PAW files at 950 eV changed 115 defects' modes by 0.5% on average and 7% at most. Moving every atom changed three defects' by at most 0.2%. A mode near a band's edge can count as local in one cell and not in another, and one can be missed if it's weakly localised, above all in a gap, or if it lies mostly on a displaced neighbour. Under 1,000 cm⁻¹ HSE06's values, which come from its forces, are now and then rough. ", "definitions": "A local mode here lies outside the perfect crystal's phonon bands (over 1% above their top, or in a gap and 2.5% clear of them), and has at least 30% of its kinetic energy on the light atoms and their neighbours. The defect's other atoms may have modes of their own, which are given apart, and only where they were calculated and lie over 2% above the bands. The point group is that of the atoms within about 3 Å of the defect, to 0.05 Å. Modes that it makes degenerate are given as one, at their mean, since the cell's shape and its k-points can split them, and can lower the point group too. Wavenumbers are harmonic unless they're called anharmonic, and are for each element's commonest isotope. Whether a mode shows in infrared absorption or Raman scattering isn't calculated. A light atom's force constants and own wavenumbers are with every other atom held, along its three principal axes, and aren't lines of a spectrum. Its quartiles are those of the wavenumbers among which its kinetic energy along that axis is shared once all atoms move. Inside the host's bands these are rough, since they rest mostly on the perfect crystal's force constants, and are no sharp lines. A small v is a vacancy.", "notes": ["PBEsol has no values, as by our test it relaxed to another structure, or put the unpaired electrons elsewhere.", "RPBE has no values, as by our test it relaxed to another structure, or put the unpaired electrons elsewhere."], "structure_in_r²SCAN": {"shape": "One O lies between the sites, with 2 Ge at 1.83 Å. A 4-fold site of Ge is empty, 1.06 Å from the O.", "point_group": "C2v", "atoms_Å": {"O#1": "0.000 0.000 0.000", "Ge#2": "1.249 -1.230 -0.536", "Ge#3": "-1.230 1.249 -0.536"}, "largest_force_left_eV/Å": 0.005}, "electrons_in_r²SCAN": {"net_spin_μB": 1, "least_gap_within_one_spin_at_the_k_point_eV": 0.27, "energies_of_other_net_spins_above_it_unrelaxed_with_64_sites_and_one_k_point_eV": {"3 μB": 0.86}}, "top_of_the_host's_phonon_bands_in_r²SCAN": "297 cm⁻¹, from the force constants of a perfect cell of 216 sites.", "local_modes": [{"r²SCAN_wavenumber_cm⁻¹": 655, "degeneracy": 1, "lies": "121% above the host's phonon bands", "motion": "O#1 moves to and fro between Ge#2 and Ge#3, lengthening one distance as it shortens the other: an asymmetric stretch.", "shares_of_its_kinetic_energy": {"O#1": 0.91, "Ge#2": 0.05, "Ge#3": 0.05}, "moves_for_a_longest_of_1": {"O#1": "-0.71 0.71 0.00", "Ge#2": "0.07 -0.07 -0.04", "Ge#3": "0.07 -0.07 0.04"}, "changes_of_bonds_with_those_moves": {"O#1–Ge#2": 1.06, "O#1–Ge#3": -1.06}, "direction_of_O#1's_move": "0° from a ⟨110⟩ direction", "isotopes_in_r²SCAN": [{"change": "¹⁸O in place of ¹⁶O at O#1", "wavenumber_cm⁻¹": 621, "shift_cm⁻¹": -33.9}], "by_method_with_64_sites_and_one_k_point_cm⁻¹": {"r²SCAN": 676, "HSE06": 680}, "methods'_range_as_%_of_their_mean": 0.5}, {"r²SCAN_wavenumber_cm⁻¹": 319, "degeneracy": 1, "lies": "7% above the host's phonon bands", "shares_of_its_kinetic_energy": {"O#1": 0.35, "Ge#2": 0.3, "Ge#3": 0.3}, "moves_for_a_longest_of_1": {"O#1": "-0.02 -0.02 1.00", "Ge#2": "0.29 -0.27 -0.18", "Ge#3": "-0.27 0.29 -0.18"}, "changes_of_bonds_with_those_moves": {"O#1–Ge#2": 0.72, "O#1–Ge#3": 0.72}, "direction_of_O#1's_move": "2° from a ⟨100⟩ direction", "isotopes_in_r²SCAN": [{"change": "¹⁸O in place of ¹⁶O at O#1", "wavenumber_cm⁻¹": 313, "shift_cm⁻¹": -6.0}], "by_method_with_64_sites_and_one_k_point_cm⁻¹": {"r²SCAN": 313, "HSE06": 317}, "methods'_range_as_%_of_their_mean": 1.2}], "light_atoms_in_r²SCAN": [{"atom": "O#1", "neighbours_Å": {"Ge#2": 1.833, "Ge#3": 1.833}, "angle_between_them_°": 146, "principal_axes": [{"axis": "-0.71 0.71 0.00", "force_constant_eV/Å²": 22.9, "own_wavenumber_cm⁻¹": 624, "quartiles_cm⁻¹": [650, 650, 650]}, {"axis": "-0.02 -0.02 1.00", "force_constant_eV/Å²": 3.39, "own_wavenumber_cm⁻¹": 240, "quartiles_cm⁻¹": [170, 220, 320]}, {"axis": "0.71 0.71 0.02", "force_constant_eV/Å²": 0.56, "own_wavenumber_cm⁻¹": 98, "quartiles_cm⁻¹": [30, 100, 120]}]}], "bonds_by_method_with_64_sites_and_one_k_point_Å": {"mean from O#1 to Ge#2 and Ge#3": {"r²SCAN": 1.827, "HSE06": 1.819}}, "host_crystal": {"primitive_cell_Å": ["0.0000 2.8289 -2.8289", "-2.8285 -2.8288 0.0000", "0.0000 2.8289 2.8289"], "supercell_matrices": {"64 sites": [[2, 4, 2], [2, 0, 2], [2, 0, -2]]}}, "run_times": ["r²SCAN relaxation, force constants and local modes, in VASP, in the small cell, on a 2×2×2 k-mesh (64 atoms): 15,887 s on 32 vCPUs (AMD EPYC).", "r²SCAN relaxation and displacements, in VASP, in the small cell (64 atoms): 4,019 s on 32 vCPUs (AMD EPYC).", "HSE06 relaxation and displacements, in VASP, in the small cell (64 atoms): 7,229 s on 32 vCPUs (AMD EPYC).", "PBEsol relaxation and displacements, in VASP, in the small cell (64 atoms): 1,609 s on 32 vCPUs (AMD EPYC).", "RPBE relaxation and displacements, in VASP, in the small cell (64 atoms): 842 s on 32 vCPUs (AMD EPYC).", "r²SCAN single point at another spin, in VASP, in the small cell (64 atoms): 270 s on 32 vCPUs (AMD EPYC)."]}